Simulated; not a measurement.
{"formula": "SrF2", "space_group": "Fm-3m", "property": "relaxed structure and ground state", "method": {"name": "PBE+D3", "program": "dft", "in_general": "The crystal is relaxed with density functional theory in a plane-wave PAW code, using PBE+D3, with spin. That is PBE, a GGA functional, with the D3(BJ) correction for dispersion forces. DFT starts from a learned potential's guess (PET-MAD or PET-OMat) where that lies near the starting structure, and from the starting structure too where the guess goes far. A few collinear magnetic orders are tried wherever a moment survives, and the relaxation keeps the starting symmetry unless such an order lowers it. All this is at 0 K, for perfectly ordered crystals, without zero-point energy, spin–orbit coupling or a Hubbard U."}, "structure": {"cell": {"a": 5.817}, "sites": [["Sr", "4a", 0, 0, 0], ["F", "8c", 0.25, 0.25, 0.25]], "relaxed_in": "PBE+D3", "starting_structure": "a measured one from the Crystallography Open Database", "before_relaxation": {"space_group": "Fm-3m", "cell": {"a": 5.8}, "sites": [["Sr", "4a", 0, 0, 0], ["F", "8c", 0.25, 0.25, 0.25]]}}, "values": {"volume_Å3_per_atom": 16.4, "density_g_per_cm3": 4.24, "formation_energy_eV_per_atom": -4.001, "band_gap_eV": 6.9, "least_direct_gap_eV": 7.0, "magnetic_order": "none"}, "measured": ["Measured at an unlisted temperature: a = 5.800 Å (Wyckoff, Crystal Structures, volume 1, 1963; COD 9009043). The relaxed volume is 0.9% larger."], "notes_on_the_results": {"notes": ["Relaxed SrF₂: space group Fm-3m, 3 atoms in the primitive cell, 16.40 Å³ per atom, 4.24 g/cm³", "Neighbours: Sr has 8 F at 2.52 Å [SrF₈ cube]. F has 4 Sr at 2.52 Å.", "Formation energy: −4.001 eV per atom, from fcc Sr (space group Fm-3m) and F₂ molecules.", "Magnetism: no moments survive from a start with parallel spins.", "Band gap (PBE+D3): 6.90 eV, indirect, from X to Γ. The least direct gap is 7.00 eV, at Γ."]}, "run_times": {"this_calculation": ["PBE+D3 single point, 2 runs (3 atoms): 1 s (6×6×6 k-mesh, spin-polarised) and 1 s (9×9×9 k-mesh) on 4 vCPUs (Intel Xeon).", "PBE+D3 relaxation (3 atoms, 6×6×6 k-mesh, 4 steps): 4 s on 4 vCPUs (Intel Xeon).", "PBE+D3 single point with band energies, 2 runs (3 atoms, 6×6×6 k-mesh): 2 s (bands at 46 k-points) and 4 s (bands at 6 k-points) on 4 vCPUs (Intel Xeon).", "s-dftd3, D3 dispersion energies at several volumes (3 atoms): 1 s on 4 vCPUs (AMD EPYC).", "Together these used 52 vCPU-seconds."]}}